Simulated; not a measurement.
{"fragment": "CH3", "formula": "CH3", "covered_by": "CH3*, 10 in the cell, or 8.6 a nm²", "face": "Al₃Sc(111)", "about": "Part of a network of reactions for the thermal atomic layer deposition of Al3Sc on itself. The slab was cut from the crystal at rev-vdW-DF2's lattice (a = 4.094 Å), and is 7.3 Å thick, with its lowest 50% of atoms held and Al and Sc outermost. In rev-vdW-DF2 it had the lowest surface energy of 9 endings of 5 low-index faces that aren't polar, each in its smallest cell, at chemical potentials midway between those of the film's equilibria with its two neighbouring solids. In rev-vdW-DF2's tests of this slab with Cl, CO and an adatom, a finer k-mesh than the energies' moved an energy of adsorption by up to 0.03 eV (2.3%), a wider cell (where the site was the same) by 0.04 eV (2.8%), and more held layers by 0.11 eV (7.6%), where the percentages are of those energies' mean size.", "method": "Plane-wave PAW DFT in our DFT code. rev-vdW-DF2 made the structures and vibrations, from starts that learned potentials proposed, and r²SCAN+rVV10, optB88-vdW and RPBE are single points on those structures. optB88-vdW is close kin to rev-vdW-DF2, so their agreement shows little. RPBE has no dispersion, so it binds large fragments too weakly, to the slab and to each other. A star marks what is adsorbed. Energies are electronic, with no zero-point energy unless they say so. PET-MAD ran with D3 dispersion. The slab is Al48Sc16, with its lowest 32 atoms held, in a cell of 1.16 nm² by 22.5 Å, with a dipole correction. Its k-mesh is 2×2 shifted for structures and 3×3 shifted for energies, which are extrapolated from a Gaussian smearing of 0.2 eV. Each energy had a search for lower electronic states. rev-vdW-DF2's also tested for a magnet, and the other methods have spin only where it found one. In a bond or a structure the slab's atoms are marked (s) and the layer's (l), and z is from the slab's highest atom under the layer alone. Atoms count as bonded within 1.22 times the sum of their covalent radii plus 0.1 Å, and hollows of different stacking aren't told apart. Wavenumbers are with the slab held still, so by the reduced mass the stretch of a bond to one of its atoms is too low, by up to about half where that atom is much the lighter. The layer is held still too, so the stretch of a heavy atom's bond to one of its light atoms can be several times too low. The layer's copies are spectators, and whatever the equation names is added to them. Every structure has that same count, which stay whole on the slab but are arranged anew, and its energy is taken against the layer alone, as its own search arranged it, which needn't be the lowest way. What is added can squeeze the spectators into the rest of a small cell, which can cost more than on a wide face at this coverage. Only a metal atom that is added, bare or in a complex, may bond to spectators, and not if one of its ligands is their like. Any other bond to one counts as another species, and so as another step. Whether such a layer would form, or last at a process's temperature, isn't tested here.", "the_layer_alone_in_rev-vdW-DF2": {"copies_by_their_bonds": {"C to 1 Al and 1 Sc": 10}}, "known_errors": ["Against 9 binding energies of H, O and small molecules on Ru, Rh and Ir, derived from measurements, the mean absolute error was 0.33 eV (29% of the mean size) in rev-vdW-DF2, 0.49 (43%) in r²SCAN+rVV10, 0.33 (29%) in optB88-vdW and 0.29 (25%) in RPBE. In rev-vdW-DF2, all of them were too strong. RPBE's error is mostly that of NH₃ and two alkanes, which it binds too weakly or not at all. In rev-vdW-DF2, 7 differences between them of over 0.2 eV (0.61 on average) were 25% off, and 100% had the right sign. So rev-vdW-DF2 missed our pass mark (0.2 eV and 25%, with differences under 50% off and 85% right in sign). Trends between faces are barely tested. No measured case had a halogen, a precursor or a large ligand, or was on Mo or a compound.", "That check is of clean faces. Among spectators only two values were checked, water's binding among O on Ru and CO's barrier to burning among O on Rh (with 0.44 of a layer, against the measured 0.5), and the mean absolute error was 0.18 eV (20% of the mean size) in rev-vdW-DF2, 0.33 (37%) in r²SCAN+rVV10, 0.18 (21%) in optB88-vdW and 0.27 (30%) in RPBE. These are too few for a pass.", "A lower arrangement may exist. A fragment that is no step's reactant has seldom had such a start.", "Of 161 random states and tops on covered faces, a search twice as long from another seed found one lower by over 0.1 eV for 29 (18%), by 1.12 eV at most, and only a higher one for 25. It found one for 1 of the 2 that had none.", "In 14 random cases with no spin in the narrower cells, VASP's r²SCAN+rVV10 gave the saddles' heights over their two ends within 0.008 eV of this program's on average (1.0% of their mean size), and 0.04 eV at worst."], "search": "The learned potential PET-MAD relaxed 64 starts, and then 32 changes to the lowest. Some were set aside, as a spectator broke up (4 starts); a spectator rose out of contact with the slab (2 starts). Another learned potential relaxed the lowest again. DFT relaxed 5 of the proposed structures.", "reaction": "CH3(g) → CH3*", "its_energy_eV": {"covered": {"rev-vdW-DF2": -1.45, "r²SCAN+rVV10": -1.39, "optB88-vdW": -1.42, "RPBE": -0.6, "range": "0.85 eV, 70% of their mean size (0.06 eV without RPBE)", "signs": "agree"}, "clean": {"rev-vdW-DF2": -2.17, "r²SCAN+rVV10": -2.07, "optB88-vdW": -2.15, "RPBE": -1.66}}, "rise_from_the_clean_face_eV": {"rev-vdW-DF2": 0.73, "r²SCAN+rVV10": 0.68, "optB88-vdW": 0.72, "RPBE": 1.05, "range": "0.37 eV, 47% of their mean size (0.05 eV without RPBE)", "signs": "agree"}, "in_rev-vdW-DF2": {"bonded": "C to 1 Al and 1 Sc", "bonded_on_the_clean_face": "C to 1 Al and 1 Sc; H to 1 Sc", "bonds_to_the_slab_Å": {"C1–Al(s)": [2.11], "C1–Sc(s)": [2.68]}, "own_bonds_Å": {"C1–H2": 1.1, "C1–H3": 1.09, "C1–H4": 1.1}, "bader_charge_e": -0.73, "bader_charges_e": {"C1": -0.71, "H2": 0.01, "H3": -0.01, "H4": -0.02}, "work_function_eV": {"the_layer_alone": 3.47, "with_it": 3.45}, "wavenumbers_cm-1": "251 296 355 410 523 606 1165 1418 1428 2941 3015 3066", "to_the_nearest_spectators_Å": ["H2–H(l) 1.94", "H3–H(l) 2.00", "C1–H(l) 2.39"], "structure_Å": "C1 0.00 0.00 1.83; H2 -0.89 -0.46 2.29; H3 0.87 -0.46 2.31; H4 -0.05 1.04 2.16; Sc(s) 0.95 1.71 -0.01; Al(s) -0.52 -0.68 -0.10; H(l) -2.11 1.05 2.26; H(l) 0.49 -2.42 2.20; H(l) 2.02 1.25 2.11"}, "run_times": ["a search for a fragment's layers with the learned potential PET-MAD (128 atoms): 4,426 s on 16 vCPUs (AMD EPYC).", "anneals by molecular dynamics, and relaxations with a learned potential, and not DFT (104 atoms): 67 s on one shared H100.", "relaxations with a learned potential, and not DFT, 2 runs (104 to 108 atoms): 1 s each on one shared H100.", "rev-vdW-DF2 relaxation of a slab in our DFT code, 10 runs (104 to 108 atoms): 41 to 74 s each on 16 vCPUs (AMD EPYC, Intel Xeon).", "rev-vdW-DF2 single point on a slab in our DFT code, with a search for lower electronic states, 5 runs (104 to 108 atoms): 23 to 391 s each on 16 vCPUs (AMD EPYC, Intel Xeon).", "a search for a fragment's poses with the learned potential PET-MAD (68 atoms): 112 s on 16 vCPUs (AMD EPYC).", "a search for a fragment's poses among spectators with the learned potential PET-MAD (108 atoms): 359 s on 16 vCPUs (AMD EPYC).", "r²SCAN+rVV10 single point on a slab in our DFT code, with a search for lower electronic states, 2 runs (104 to 108 atoms): 173 to 186 s each on 16 vCPUs (Intel Xeon).", "optB88-vdW single point on a slab in our DFT code, with a search for lower electronic states, 2 runs (104 to 108 atoms): 23 to 35 s each on 16 vCPUs (AMD EPYC, Intel Xeon).", "RPBE single point on a slab in our DFT code, with a search for lower electronic states, 2 runs (104 to 108 atoms): 25 to 67 s each on 16 vCPUs (AMD EPYC, Intel Xeon).", "rev-vdW-DF2 force constants of an adsorbate by finite differences in our DFT code (108 atoms): 427 s on 16 vCPUs (Intel Xeon)."]}